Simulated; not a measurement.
{"series": "On α-cristobalite SiO₂(101) with 4.9 F per nm², a reagent hands one NMe₂ to one Si atom, and leaves with one of the surface's halogen atoms", "what_changes": "the reagent", "about": "These values are gathered from the members' own records, and the series may have further members that aren't given here. A pair of members is compared in the methods that have both. The methods disagree on it if two put it in opposite orders, each by more than any stated margin, and it's otherwise too close to tell if one is within that margin. Signs are counted likewise. A percentage is null where the mean size is within the margin. Agreement between methods doesn't show that they're right.", "quantities": [{"quantity": "the barrier from the lowest earlier minimum on the surface to the saddle, in eV", "methods_and_checks": [{"for": ["Ga(NMe₂)₃"], "about": "A model of a step in thermal atomic layer etching. Materials and reagents are varied systematically, so this pair needn't be a known or workable etch. A star marks what is bound to the surface. Each gas is the one written molecule, though some would condense or form dimers, as those of Al and Ga do strongly. Plane-wave PAW DFT on slabs in the DFT code, with no zero-point terms. A learned potential proposed the structures, r²SCAN+rVV10 converged them, and any other method is a single point on those. This sort missed our check against the temperatures at which chlorosilanes begin to exchange Cl for F on fluoride powders, which tests only an order. Over 14 cases, the path's highest point over the free reagent in r²SCAN+rVV10 put 16 of 22 like pairs (73%) in the measured order, where the mark was 75% and chance gives 50%. No other reagent or sort of surface was tested. Si(CH₃)₄, which doesn't react, lay above SiCl₄ on 5 of the 5 fluorides that have both values, where the mark was 5 of 6. No single step's measured barrier was found. RPBE has no dispersion term, so can put a state that dispersion binds, as it does a large adsorbed molecule, far too high. The methods' agreement is therefore also counted without it. A search with twice the effort and another seed led DFT to a highest saddle or a product over 0.1 eV lower in 8 of 28 repeated cases (by up to 1.19 eV), and to another sort of outcome in 3. On bare oxides alone, it found a lower one in 4 of 7. "}, {"for": ["Si(CH₃)₃(NMe₂)"], "about": "A model of a step in thermal atomic layer etching. Materials and reagents are varied systematically, so this pair needn't be a known or workable etch. A star marks what is bound to the surface. Each gas is the one written molecule, though some would condense or form dimers, as those of Al and Ga do strongly. Plane-wave PAW DFT on slabs in the DFT code, with no zero-point terms. A learned potential proposed the structures, r²SCAN+rVV10 converged them, and any other method is a single point on those. This sort missed our check against the temperatures at which chlorosilanes begin to exchange Cl for F on fluoride powders, which tests only an order. Over 14 cases, the path's highest point over the free reagent in r²SCAN+rVV10 put 16 of 22 like pairs (73%) in the measured order, where the mark was 75% and chance gives 50%. No other reagent or sort of surface was tested. Si(CH₃)₄, which doesn't react, lay above SiCl₄ on 5 of the 5 fluorides that have both values, where the mark was 5 of 6. No single step's measured barrier was found. RPBE has no dispersion term, so can put a state that dispersion binds, as it does a large adsorbed molecule, far too high. The methods' agreement is therefore also counted without it. A value “on a cluster” is a hybrid's on the slab, corrected to the named method on a cluster that is cut from it, and so isn't independent of that hybrid's. A search with twice the effort and another seed led DFT to a highest saddle or a product over 0.1 eV lower in 8 of 28 repeated cases (by up to 1.19 eV), and to another sort of outcome in 3. On bare oxides alone, it found a lower one in 4 of 7. "}], "members": [{"member": "Ga(NMe₂)₃", "note": "F* + Ga(NMe₂)₃ → NMe₂* + GaF(NMe₂)₂. NMe₂ is dimethylamide. Ga goes to a terminal F of the same Si atom. In r²SCAN+rVV10 this path's own products lie 0.3 eV above the saddle. In r²SCAN+rVV10 another proposed path, which wasn't followed, has a saddle 0.2 eV lower. Its own record lists a doubt.", "r²SCAN+rVV10": 0.39, "HSE06-D3(BJ)": 0.34, "rev-vdW-DF2": 0.35, "RPBE": 0.57, "ωB97M-V": 0.36}, {"member": "Si(CH₃)₃(NMe₂)", "note": "F* + Si(CH₃)₃(NMe₂) → NMe₂* + SiF(CH₃)₃. NMe₂ is dimethylamide. Si goes to a terminal F of the same Si atom.", "r²SCAN+rVV10": 1.2, "CCSD(T) on a cluster": 1.27, "HSE06-D3(BJ)": 1.21, "rev-vdW-DF2": 1.19, "RPBE": 1.82, "ωB97M-V": 1.21}], "agreement": {"margin": 0.03, "all methods but RPBE and CCSD(T) on a cluster": {"on_each_member's_sign": {"agree": 2, "disagree": 0}, "on_each_pair's_order": {"agree": 1, "disagree": 0}}, "all methods": {"on_each_member's_sign": {"agree": 2, "disagree": 0}, "on_each_pair's_order": {"agree": 1, "disagree": 0}}, "HSE06-D3(BJ) against r²SCAN+rVV10": {"on_each_member's_sign": {"agree": 2, "disagree": 0}, "on_each_pair's_order": {"agree": 1, "disagree": 0}, "mean_difference": -0.02, "mean_absolute_difference_as_percent_of_the_mean_size": 3.8, "mean_absolute_difference_in_changes_between_members_as_percent_of_their_mean_size": 7.4}, "rev-vdW-DF2 against r²SCAN+rVV10": {"on_each_member's_sign": {"agree": 2, "disagree": 0}, "on_each_pair's_order": {"agree": 1, "disagree": 0}, "mean_difference": -0.025, "mean_absolute_difference_as_percent_of_the_mean_size": 3.1, "mean_absolute_difference_in_changes_between_members_as_percent_of_their_mean_size": 3.7}, "ωB97M-V against r²SCAN+rVV10": {"on_each_member's_sign": {"agree": 2, "disagree": 0}, "on_each_pair's_order": {"agree": 1, "disagree": 0}, "mean_difference": -0.01, "mean_absolute_difference_as_percent_of_the_mean_size": 2.5, "mean_absolute_difference_in_changes_between_members_as_percent_of_their_mean_size": 4.9}, "RPBE against r²SCAN+rVV10": {"on_each_member's_sign": {"agree": 2, "disagree": 0}, "on_each_pair's_order": {"agree": 1, "disagree": 0}, "mean_difference": 0.4, "mean_absolute_difference_as_percent_of_the_mean_size": 50.3, "mean_absolute_difference_in_changes_between_members_as_percent_of_their_mean_size": 54.3}}}, {"quantity": "the largest rise on the whole way from the reactants to the products, any desorption included, in eV", "methods_and_checks": [{"for": ["Ga(NMe₂)₃"], "about": "A model of a step in thermal atomic layer etching. Materials and reagents are varied systematically, so this pair needn't be a known or workable etch. A star marks what is bound to the surface. Each gas is the one written molecule, though some would condense or form dimers, as those of Al and Ga do strongly. Plane-wave PAW DFT on slabs in the DFT code, with no zero-point terms. A learned potential proposed the structures, r²SCAN+rVV10 converged them, and any other method is a single point on those. This sort missed our check against the temperatures at which chlorosilanes begin to exchange Cl for F on fluoride powders, which tests only an order. Over 14 cases, the path's highest point over the free reagent in r²SCAN+rVV10 put 16 of 22 like pairs (73%) in the measured order, where the mark was 75% and chance gives 50%. No other reagent or sort of surface was tested. Si(CH₃)₄, which doesn't react, lay above SiCl₄ on 5 of the 5 fluorides that have both values, where the mark was 5 of 6. No single step's measured barrier was found. RPBE has no dispersion term, so can put a state that dispersion binds, as it does a large adsorbed molecule, far too high. The methods' agreement is therefore also counted without it. A search with twice the effort and another seed led DFT to a highest saddle or a product over 0.1 eV lower in 8 of 28 repeated cases (by up to 1.19 eV), and to another sort of outcome in 3. On bare oxides alone, it found a lower one in 4 of 7. "}, {"for": ["Si(CH₃)₃(NMe₂)"], "about": "A model of a step in thermal atomic layer etching. Materials and reagents are varied systematically, so this pair needn't be a known or workable etch. A star marks what is bound to the surface. Each gas is the one written molecule, though some would condense or form dimers, as those of Al and Ga do strongly. Plane-wave PAW DFT on slabs in the DFT code, with no zero-point terms. A learned potential proposed the structures, r²SCAN+rVV10 converged them, and any other method is a single point on those. This sort missed our check against the temperatures at which chlorosilanes begin to exchange Cl for F on fluoride powders, which tests only an order. Over 14 cases, the path's highest point over the free reagent in r²SCAN+rVV10 put 16 of 22 like pairs (73%) in the measured order, where the mark was 75% and chance gives 50%. No other reagent or sort of surface was tested. Si(CH₃)₄, which doesn't react, lay above SiCl₄ on 5 of the 5 fluorides that have both values, where the mark was 5 of 6. No single step's measured barrier was found. RPBE has no dispersion term, so can put a state that dispersion binds, as it does a large adsorbed molecule, far too high. The methods' agreement is therefore also counted without it. A value “on a cluster” is a hybrid's on the slab, corrected to the named method on a cluster that is cut from it, and so isn't independent of that hybrid's. A search with twice the effort and another seed led DFT to a highest saddle or a product over 0.1 eV lower in 8 of 28 repeated cases (by up to 1.19 eV), and to another sort of outcome in 3. On bare oxides alone, it found a lower one in 4 of 7. "}], "members": [{"member": "Ga(NMe₂)₃", "note": "F* + Ga(NMe₂)₃ → NMe₂* + GaF(NMe₂)₂. NMe₂ is dimethylamide. Ga goes to a terminal F of the same Si atom. In r²SCAN+rVV10 this path's own products lie 0.3 eV above the saddle. In r²SCAN+rVV10 another proposed path, which wasn't followed, has a saddle 0.2 eV lower. Its own record lists a doubt.", "r²SCAN+rVV10": 0.69, "HSE06-D3(BJ)": 0.68, "rev-vdW-DF2": 0.54, "RPBE": 0.99, "ωB97M-V": 0.71}, {"member": "Si(CH₃)₃(NMe₂)", "note": "F* + Si(CH₃)₃(NMe₂) → NMe₂* + SiF(CH₃)₃. NMe₂ is dimethylamide. Si goes to a terminal F of the same Si atom.", "r²SCAN+rVV10": 1.2, "CCSD(T) on a cluster": 1.27, "HSE06-D3(BJ)": 1.21, "rev-vdW-DF2": 1.19, "RPBE": 2.23, "ωB97M-V": 1.21}], "agreement": {"margin": 0.03, "all methods but RPBE and CCSD(T) on a cluster": {"on_each_member's_sign": {"agree": 2, "disagree": 0}, "on_each_pair's_order": {"agree": 1, "disagree": 0}}, "all methods": {"on_each_member's_sign": {"agree": 2, "disagree": 0}, "on_each_pair's_order": {"agree": 1, "disagree": 0}}, "HSE06-D3(BJ) against r²SCAN+rVV10": {"on_each_member's_sign": {"agree": 2, "disagree": 0}, "on_each_pair's_order": {"agree": 1, "disagree": 0}, "mean_difference": 0.0, "mean_absolute_difference_as_percent_of_the_mean_size": 1.1, "mean_absolute_difference_in_changes_between_members_as_percent_of_their_mean_size": 3.9}, "rev-vdW-DF2 against r²SCAN+rVV10": {"on_each_member's_sign": {"agree": 2, "disagree": 0}, "on_each_pair's_order": {"agree": 1, "disagree": 0}, "mean_difference": -0.08, "mean_absolute_difference_as_percent_of_the_mean_size": 8.5, "mean_absolute_difference_in_changes_between_members_as_percent_of_their_mean_size": 27.5}, "ωB97M-V against r²SCAN+rVV10": {"on_each_member's_sign": {"agree": 2, "disagree": 0}, "on_each_pair's_order": {"agree": 1, "disagree": 0}, "mean_difference": 0.015, "mean_absolute_difference_as_percent_of_the_mean_size": 1.6, "mean_absolute_difference_in_changes_between_members_as_percent_of_their_mean_size": 2.0}, "RPBE against r²SCAN+rVV10": {"on_each_member's_sign": {"agree": 2, "disagree": 0}, "on_each_pair's_order": {"agree": 1, "disagree": 0}, "mean_difference": 0.665, "mean_absolute_difference_as_percent_of_the_mean_size": 70.4, "mean_absolute_difference_in_changes_between_members_as_percent_of_their_mean_size": 143.1}}}, {"quantity": "the saddle's energy from the gas, in eV", "methods_and_checks": [{"for": ["Ga(NMe₂)₃"], "about": "A model of a step in thermal atomic layer etching. Materials and reagents are varied systematically, so this pair needn't be a known or workable etch. A star marks what is bound to the surface. Each gas is the one written molecule, though some would condense or form dimers, as those of Al and Ga do strongly. Plane-wave PAW DFT on slabs in the DFT code, with no zero-point terms. A learned potential proposed the structures, r²SCAN+rVV10 converged them, and any other method is a single point on those. This sort missed our check against the temperatures at which chlorosilanes begin to exchange Cl for F on fluoride powders, which tests only an order. Over 14 cases, the path's highest point over the free reagent in r²SCAN+rVV10 put 16 of 22 like pairs (73%) in the measured order, where the mark was 75% and chance gives 50%. No other reagent or sort of surface was tested. Si(CH₃)₄, which doesn't react, lay above SiCl₄ on 5 of the 5 fluorides that have both values, where the mark was 5 of 6. No single step's measured barrier was found. RPBE has no dispersion term, so can put a state that dispersion binds, as it does a large adsorbed molecule, far too high. The methods' agreement is therefore also counted without it. A search with twice the effort and another seed led DFT to a highest saddle or a product over 0.1 eV lower in 8 of 28 repeated cases (by up to 1.19 eV), and to another sort of outcome in 3. On bare oxides alone, it found a lower one in 4 of 7. "}, {"for": ["Si(CH₃)₃(NMe₂)"], "about": "A model of a step in thermal atomic layer etching. Materials and reagents are varied systematically, so this pair needn't be a known or workable etch. A star marks what is bound to the surface. Each gas is the one written molecule, though some would condense or form dimers, as those of Al and Ga do strongly. Plane-wave PAW DFT on slabs in the DFT code, with no zero-point terms. A learned potential proposed the structures, r²SCAN+rVV10 converged them, and any other method is a single point on those. This sort missed our check against the temperatures at which chlorosilanes begin to exchange Cl for F on fluoride powders, which tests only an order. Over 14 cases, the path's highest point over the free reagent in r²SCAN+rVV10 put 16 of 22 like pairs (73%) in the measured order, where the mark was 75% and chance gives 50%. No other reagent or sort of surface was tested. Si(CH₃)₄, which doesn't react, lay above SiCl₄ on 5 of the 5 fluorides that have both values, where the mark was 5 of 6. No single step's measured barrier was found. RPBE has no dispersion term, so can put a state that dispersion binds, as it does a large adsorbed molecule, far too high. The methods' agreement is therefore also counted without it. A value “on a cluster” is a hybrid's on the slab, corrected to the named method on a cluster that is cut from it, and so isn't independent of that hybrid's. A search with twice the effort and another seed led DFT to a highest saddle or a product over 0.1 eV lower in 8 of 28 repeated cases (by up to 1.19 eV), and to another sort of outcome in 3. On bare oxides alone, it found a lower one in 4 of 7. "}], "members": [{"member": "Ga(NMe₂)₃", "note": "F* + Ga(NMe₂)₃ → NMe₂* + GaF(NMe₂)₂. NMe₂ is dimethylamide. Ga goes to a terminal F of the same Si atom. In r²SCAN+rVV10 this path's own products lie 0.3 eV above the saddle. In r²SCAN+rVV10 another proposed path, which wasn't followed, has a saddle 0.2 eV lower. Its own record lists a doubt.", "r²SCAN+rVV10": -0.3, "HSE06-D3(BJ)": -0.27, "rev-vdW-DF2": -0.14, "RPBE": 0.99, "ωB97M-V": -0.36}, {"member": "Si(CH₃)₃(NMe₂)", "note": "F* + Si(CH₃)₃(NMe₂) → NMe₂* + SiF(CH₃)₃. NMe₂ is dimethylamide. Si goes to a terminal F of the same Si atom.", "r²SCAN+rVV10": 0.62, "CCSD(T) on a cluster": 0.71, "HSE06-D3(BJ)": 0.71, "rev-vdW-DF2": 0.74, "RPBE": 2.23, "ωB97M-V": 0.57}], "agreement": {"margin": 0.03, "all methods but RPBE and CCSD(T) on a cluster": {"on_each_member's_sign": {"agree": 2, "disagree": 0}, "on_each_pair's_order": {"agree": 1, "disagree": 0}}, "all methods": {"on_each_member's_sign": {"agree": 1, "disagree": 1}, "on_each_pair's_order": {"agree": 1, "disagree": 0}}, "HSE06-D3(BJ) against r²SCAN+rVV10": {"on_each_member's_sign": {"agree": 2, "disagree": 0}, "on_each_pair's_order": {"agree": 1, "disagree": 0}, "mean_difference": 0.06, "mean_absolute_difference_as_percent_of_the_mean_size": 13.0, "mean_absolute_difference_in_changes_between_members_as_percent_of_their_mean_size": 6.5}, "rev-vdW-DF2 against r²SCAN+rVV10": {"on_each_member's_sign": {"agree": 2, "disagree": 0}, "on_each_pair's_order": {"agree": 1, "disagree": 0}, "mean_difference": 0.14, "mean_absolute_difference_as_percent_of_the_mean_size": 30.4, "mean_absolute_difference_in_changes_between_members_as_percent_of_their_mean_size": 4.3}, "ωB97M-V against r²SCAN+rVV10": {"on_each_member's_sign": {"agree": 2, "disagree": 0}, "on_each_pair's_order": {"agree": 1, "disagree": 0}, "mean_difference": -0.055, "mean_absolute_difference_as_percent_of_the_mean_size": 12.0, "mean_absolute_difference_in_changes_between_members_as_percent_of_their_mean_size": 1.1}, "RPBE against r²SCAN+rVV10": {"on_each_member's_sign": {"agree": 1, "disagree": 1}, "on_each_pair's_order": {"agree": 1, "disagree": 0}, "mean_difference": 1.45, "mean_absolute_difference_as_percent_of_the_mean_size": 315.2, "mean_absolute_difference_in_changes_between_members_as_percent_of_their_mean_size": 34.8}}}, {"quantity": "the adsorption energy, in eV", "methods_and_checks": [{"for": ["Ga(NMe₂)₃"], "about": "A model of a step in thermal atomic layer etching. Materials and reagents are varied systematically, so this pair needn't be a known or workable etch. A star marks what is bound to the surface. Each gas is the one written molecule, though some would condense or form dimers, as those of Al and Ga do strongly. Plane-wave PAW DFT on slabs in the DFT code, with no zero-point terms. A learned potential proposed the structures, r²SCAN+rVV10 converged them, and any other method is a single point on those. This sort missed our check against the temperatures at which chlorosilanes begin to exchange Cl for F on fluoride powders, which tests only an order. Over 14 cases, the path's highest point over the free reagent in r²SCAN+rVV10 put 16 of 22 like pairs (73%) in the measured order, where the mark was 75% and chance gives 50%. No other reagent or sort of surface was tested. Si(CH₃)₄, which doesn't react, lay above SiCl₄ on 5 of the 5 fluorides that have both values, where the mark was 5 of 6. No single step's measured barrier was found. RPBE has no dispersion term, so can put a state that dispersion binds, as it does a large adsorbed molecule, far too high. The methods' agreement is therefore also counted without it. A search with twice the effort and another seed led DFT to a highest saddle or a product over 0.1 eV lower in 8 of 28 repeated cases (by up to 1.19 eV), and to another sort of outcome in 3. On bare oxides alone, it found a lower one in 4 of 7. "}, {"for": ["Si(CH₃)₃(NMe₂)"], "about": "A model of a step in thermal atomic layer etching. Materials and reagents are varied systematically, so this pair needn't be a known or workable etch. A star marks what is bound to the surface. Each gas is the one written molecule, though some would condense or form dimers, as those of Al and Ga do strongly. Plane-wave PAW DFT on slabs in the DFT code, with no zero-point terms. A learned potential proposed the structures, r²SCAN+rVV10 converged them, and any other method is a single point on those. This sort missed our check against the temperatures at which chlorosilanes begin to exchange Cl for F on fluoride powders, which tests only an order. Over 14 cases, the path's highest point over the free reagent in r²SCAN+rVV10 put 16 of 22 like pairs (73%) in the measured order, where the mark was 75% and chance gives 50%. No other reagent or sort of surface was tested. Si(CH₃)₄, which doesn't react, lay above SiCl₄ on 5 of the 5 fluorides that have both values, where the mark was 5 of 6. No single step's measured barrier was found. RPBE has no dispersion term, so can put a state that dispersion binds, as it does a large adsorbed molecule, far too high. The methods' agreement is therefore also counted without it. A value “on a cluster” is a hybrid's on the slab, corrected to the named method on a cluster that is cut from it, and so isn't independent of that hybrid's. A search with twice the effort and another seed led DFT to a highest saddle or a product over 0.1 eV lower in 8 of 28 repeated cases (by up to 1.19 eV), and to another sort of outcome in 3. On bare oxides alone, it found a lower one in 4 of 7. "}], "members": [{"member": "Ga(NMe₂)₃", "note": "F* + Ga(NMe₂)₃ → NMe₂* + GaF(NMe₂)₂. NMe₂ is dimethylamide. The gas is bound as an adduct, by its Ga to the surface's F. Its own record lists a doubt.", "r²SCAN+rVV10": -0.69, "HSE06-D3(BJ)": -0.61, "rev-vdW-DF2": -0.49, "RPBE": 0.93, "ωB97M-V": -0.72}, {"member": "Si(CH₃)₃(NMe₂)", "note": "F* + Si(CH₃)₃(NMe₂) → NMe₂* + SiF(CH₃)₃. NMe₂ is dimethylamide.", "r²SCAN+rVV10": -0.58, "CCSD(T) on a cluster": -0.56, "HSE06-D3(BJ)": -0.49, "rev-vdW-DF2": -0.45, "RPBE": 0.91, "ωB97M-V": -0.64}], "agreement": {"margin": 0.03, "all methods but RPBE and CCSD(T) on a cluster": {"on_each_member's_sign": {"agree": 2, "disagree": 0}, "on_each_pair's_order": {"agree": 1, "disagree": 0}}, "all methods": {"on_each_member's_sign": {"agree": 0, "disagree": 2}, "on_each_pair's_order": {"agree": 0, "disagree": 0, "too_close_to_tell": 1}}, "HSE06-D3(BJ) against r²SCAN+rVV10": {"on_each_member's_sign": {"agree": 2, "disagree": 0}, "on_each_pair's_order": {"agree": 1, "disagree": 0}, "mean_difference": 0.085, "mean_absolute_difference_as_percent_of_the_mean_size": 13.4, "mean_absolute_difference_in_changes_between_members_as_percent_of_their_mean_size": 9.1}, "rev-vdW-DF2 against r²SCAN+rVV10": {"on_each_member's_sign": {"agree": 2, "disagree": 0}, "on_each_pair's_order": {"agree": 1, "disagree": 0}, "mean_difference": 0.165, "mean_absolute_difference_as_percent_of_the_mean_size": 26.0, "mean_absolute_difference_in_changes_between_members_as_percent_of_their_mean_size": 63.6}, "ωB97M-V against r²SCAN+rVV10": {"on_each_member's_sign": {"agree": 2, "disagree": 0}, "on_each_pair's_order": {"agree": 1, "disagree": 0}, "mean_difference": -0.045, "mean_absolute_difference_as_percent_of_the_mean_size": 7.1, "mean_absolute_difference_in_changes_between_members_as_percent_of_their_mean_size": 27.3}, "RPBE against r²SCAN+rVV10": {"on_each_member's_sign": {"agree": 0, "disagree": 2}, "on_each_pair's_order": {"agree": 0, "disagree": 0, "too_close_to_tell": 1}, "mean_difference": 1.56, "mean_absolute_difference_as_percent_of_the_mean_size": 244.9, "mean_absolute_difference_in_changes_between_members_as_percent_of_their_mean_size": 118.2}}}, {"quantity": "the reaction energy, in eV", "methods_and_checks": [{"for": ["Ga(NMe₂)₃"], "about": "A model of a step in thermal atomic layer etching. Materials and reagents are varied systematically, so this pair needn't be a known or workable etch. A star marks what is bound to the surface. Each gas is the one written molecule, though some would condense or form dimers, as those of Al and Ga do strongly. Plane-wave PAW DFT on slabs in the DFT code, with no zero-point terms. A learned potential proposed the structures, r²SCAN+rVV10 converged them, and any other method is a single point on those. This sort missed our check against the temperatures at which chlorosilanes begin to exchange Cl for F on fluoride powders, which tests only an order. Over 14 cases, the path's highest point over the free reagent in r²SCAN+rVV10 put 16 of 22 like pairs (73%) in the measured order, where the mark was 75% and chance gives 50%. No other reagent or sort of surface was tested. Si(CH₃)₄, which doesn't react, lay above SiCl₄ on 5 of the 5 fluorides that have both values, where the mark was 5 of 6. No single step's measured barrier was found. RPBE has no dispersion term, so can put a state that dispersion binds, as it does a large adsorbed molecule, far too high. The methods' agreement is therefore also counted without it. A search with twice the effort and another seed led DFT to a highest saddle or a product over 0.1 eV lower in 8 of 28 repeated cases (by up to 1.19 eV), and to another sort of outcome in 3. On bare oxides alone, it found a lower one in 4 of 7. "}, {"for": ["Si(CH₃)₃(NMe₂)"], "about": "A model of a step in thermal atomic layer etching. Materials and reagents are varied systematically, so this pair needn't be a known or workable etch. A star marks what is bound to the surface. Each gas is the one written molecule, though some would condense or form dimers, as those of Al and Ga do strongly. Plane-wave PAW DFT on slabs in the DFT code, with no zero-point terms. A learned potential proposed the structures, r²SCAN+rVV10 converged them, and any other method is a single point on those. This sort missed our check against the temperatures at which chlorosilanes begin to exchange Cl for F on fluoride powders, which tests only an order. Over 14 cases, the path's highest point over the free reagent in r²SCAN+rVV10 put 16 of 22 like pairs (73%) in the measured order, where the mark was 75% and chance gives 50%. No other reagent or sort of surface was tested. Si(CH₃)₄, which doesn't react, lay above SiCl₄ on 5 of the 5 fluorides that have both values, where the mark was 5 of 6. No single step's measured barrier was found. RPBE has no dispersion term, so can put a state that dispersion binds, as it does a large adsorbed molecule, far too high. The methods' agreement is therefore also counted without it. A value “on a cluster” is a hybrid's on the slab, corrected to the named method on a cluster that is cut from it, and so isn't independent of that hybrid's. A search with twice the effort and another seed led DFT to a highest saddle or a product over 0.1 eV lower in 8 of 28 repeated cases (by up to 1.19 eV), and to another sort of outcome in 3. On bare oxides alone, it found a lower one in 4 of 7. "}], "members": [{"member": "Ga(NMe₂)₃", "note": "F* + Ga(NMe₂)₃ → NMe₂* + GaF(NMe₂)₂. NMe₂ is dimethylamide. Its own record lists a doubt.", "r²SCAN+rVV10": -0.04, "HSE06-D3(BJ)": -0.11, "rev-vdW-DF2": -0.08, "RPBE": 0.09, "ωB97M-V": -0.1}, {"member": "Si(CH₃)₃(NMe₂)", "note": "F* + Si(CH₃)₃(NMe₂) → NMe₂* + SiF(CH₃)₃. NMe₂ is dimethylamide.", "r²SCAN+rVV10": -0.42, "CCSD(T) on a cluster": -0.4, "HSE06-D3(BJ)": -0.45, "rev-vdW-DF2": -0.41, "RPBE": -0.21, "ωB97M-V": -0.46}], "agreement": {"margin": 0.03, "all methods but RPBE and CCSD(T) on a cluster": {"on_each_member's_sign": {"agree": 2, "disagree": 0}, "on_each_pair's_order": {"agree": 1, "disagree": 0}}, "all methods": {"on_each_member's_sign": {"agree": 1, "disagree": 1}, "on_each_pair's_order": {"agree": 1, "disagree": 0}}, "HSE06-D3(BJ) against r²SCAN+rVV10": {"on_each_member's_sign": {"agree": 2, "disagree": 0}, "on_each_pair's_order": {"agree": 1, "disagree": 0}, "mean_difference": -0.05, "mean_absolute_difference_as_percent_of_the_mean_size": 21.7, "mean_absolute_difference_in_changes_between_members_as_percent_of_their_mean_size": 10.5}, "rev-vdW-DF2 against r²SCAN+rVV10": {"on_each_member's_sign": {"agree": 2, "disagree": 0}, "on_each_pair's_order": {"agree": 1, "disagree": 0}, "mean_difference": -0.015, "mean_absolute_difference_as_percent_of_the_mean_size": 10.9, "mean_absolute_difference_in_changes_between_members_as_percent_of_their_mean_size": 13.2}, "ωB97M-V against r²SCAN+rVV10": {"on_each_member's_sign": {"agree": 2, "disagree": 0}, "on_each_pair's_order": {"agree": 1, "disagree": 0}, "mean_difference": -0.05, "mean_absolute_difference_as_percent_of_the_mean_size": 21.7, "mean_absolute_difference_in_changes_between_members_as_percent_of_their_mean_size": 5.3}, "RPBE against r²SCAN+rVV10": {"on_each_member's_sign": {"agree": 1, "disagree": 1}, "on_each_pair's_order": {"agree": 1, "disagree": 0}, "mean_difference": 0.17, "mean_absolute_difference_as_percent_of_the_mean_size": 73.9, "mean_absolute_difference_in_changes_between_members_as_percent_of_their_mean_size": 21.1}}}]}